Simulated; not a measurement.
{"film": "amorphous Ga₂O₃", "defect": "an oxygen vacancy", "method": "Plane-wave PAW DFT in VASP 6.6.1, with the potentials In_d, Ga_d_GW, Zn, O and H, at 450 eV, in a periodic amorphous cell of about 72 metal atoms, made self-consistent at the one k-point (¼, ¼, ¼). Each run begins with a rough one in PBEsol, which in a charged cell gives a BRMIX warning, as it starts from neutral atoms. Every run is a single point at a structure that r²SCAN relaxed in our DFT code, in a cell that a learned potential had quenched. A defect's structure is a minimum from a search about one site. It needn't be the lowest there, nor its charge the stable one. The cell has one defect for about 100 O, and a uniform background cancels any charge. Its O are matched to the perfect film's by the least movement, which also names any vacant site, and a distance from the defect is from the nearest of that site and its H. r²SCAN and LAK are meta-GGAs, and HSE06 is a screened hybrid. A hyperfine coupling, as ESR or ENDOR sees it, is between the cell's one unpaired electron and a nucleus, with the atoms at rest, scalar relativity and no spin–orbit coupling. It has an isotropic (Fermi contact) part and a dipolar one, and its principal values include both. The core's polarisation is included for O, and left out for the metals. The nuclear g-factors are 5.586 for ¹H, −0.758 for ¹⁷O, 1.231 for ¹¹⁵In, 1.344 for ⁶⁹Ga and 0.350 for ⁶⁷Zn, from PySCF's table. An atom's spin is that within its own sphere, so the atoms' spins add up to less than one, and H's small sphere holds only about 37% of a neutral H atom's. The spread is the share of the atoms over which the spin lies, by the participation ratio of their spins' sizes. The pattern's standard deviation is that in field of all the ESR lines together, resolved splittings included, from the couplings of all the cell's In, Ga and H, taken as those isotopes, over all directions, at a g of 2 and in a much greater field. It isn't one line's width, and where one nucleus gives most of it, ESR may see separate lines. In, Ga and Zn count as bonded to O within 2.65, 2.35 and 2.5 Å, and to H within 2.45, 2.2 and 2.25, and H to O within 1.3.", "film's_making": "The film is modelled by 8 cubic, periodic and stoichiometric cells of 180 atoms, with no surface and no hydrogen of their own. A learned potential cooled each from a melt, at 10 K/ps from 1,900 to 700 K, at no pressure. r²SCAN relaxed the cells to zero pressure, though a cube keeps a shear stress of about 1 GPa, and aged them: it put a vacancy (neutral, and +2) or a proton at each O, or a hydride beside each metal atom, relaxed, undid that and relaxed again, and kept any form that was over 0.04 eV lower with no O–O or metal–metal bond. A wider search can still find lower ones. A sputtered or ALD film isn't made so, and its structure may differ.", "known_errors": "Such a form is almost never the stable one, and many sites have none. Of about 2,100, 99% lay over the mean of the two neighbouring charges in HSE06, and a neutral H atom by 1.7 to 3.2 eV. In eight small radicals in r²SCAN, each element's largest principal values were on average within 3% of those of PySCF with all electrons. In another, whose spin lies in a p orbital of O, r²SCAN's isotropic part there was 50% too large, and HSE06's 4%. At a Zn with spin in its d shell, the core's term that is left out can exceed the isotropic coupling. In six defects' cells in r²SCAN, four k-points moved the largest isotropic coupling by at most 3%, though in three the gap closed, so a larger cell, which wasn't tried, might not hold the electron so. LAK's and HSE06's values are at r²SCAN's structure, and would differ at their own. No second code has repeated a film.", "lab_check": "Against the largest principal values at ten nuclei, of interstitial Zn in ZnSe, H in CaF₂, muonium in MgO and the radicals ZnH, GaO and InO, HSE06's median miss was 5%, with eight within 30%, which passes our bars of 15% and three quarters. r²SCAN's was 5%, and LAK's 6%. But the only Ga and In among them, in GaO and InO, were 46 and 68% too small in HSE06, 30 and 44% in r²SCAN, and 10 and 12% in LAK. We found no measured coupling of a vacancy, or in a film.", "series": "Hyperfine couplings: oxygen vacancies in amorphous Ga₂O₃", "cell": {"name": "cell 6, site 144", "atoms_with_no_defect": "Ga72 O108", "side_Å": 12.91, "film's_density_g/cm³": 5.26}, "charge": "+1", "metals_about_the_vacant_site_in_the_perfect_film": "Ga3", "atoms_within_4_Å_of_the_defect_or_described_below,_by_their_numbers_in_this_cell,_xyz_in_Å": "the vacant site: 0.00 0.00 0.00; Ga 43: 0.65 -0.32 1.63; Ga 17: -0.35 1.80 -0.16; O 166: -2.12 1.00 -0.59; O 147: 1.57 1.97 -0.17; O 162: 1.04 -2.34 -0.55; O 163: 0.03 -1.99 1.86; Ga 57: 0.40 -1.71 -2.13; O 80: 1.07 -0.06 -2.62; O 143: -0.43 0.76 2.75; O 82: 2.97 -0.45 -0.52; O 176: -1.46 -1.79 -2.01; Ga 53: 2.42 0.92 -1.65; O 89: -0.58 2.41 -1.91; O 90: 2.35 -0.08 2.34; O 77: -0.97 3.10 1.13; Ga 8: -3.63 0.09 -0.02; Ga 37: -2.22 1.70 -2.38; Ga 47: -2.54 -2.65 -0.78; Ga 33: 2.92 -2.38 -0.28; O 79: -3.33 -1.71 0.61; Ga 9: -1.08 2.46 2.89; Ga 22: 0.39 -3.94 0.18; Ga 45: 0.42 -3.03 3.31; Ga 32: 2.85 2.97 0.80", "about_this_form": ["The perfect film here is a lower form of the cell, to which the search for this defect led."], "electrons": "one more than O²⁻, OH⁻, H⁻ and H₂ need", "spin's_spread": {"r²SCAN": 0.037, "LAK": 0.038, "HSE06": 0.034}, "atom_with_the_most_spin_in_its_sphere": {"r²SCAN": "Ga 43", "LAK": "Ga 43", "HSE06": "Ga 43"}, "nuclei,_which_are_any_H_and_the_atoms_with_the_most_spin_or_contact_density": [{"nucleus": "⁶⁹Ga of atom 43", "neighbours": "O at 1.80, 1.86 and 1.89 Å; nearest metal Ga at 2.95 Å", "from_the_defect_Å": 1.78, "in_the_perfect_film": "O at 1.80, 1.84, 1.86 and 1.90 Å; nearest metal Ga at 3.11 Å", "moved_from_there_Å": 0.18, "spin_in_s,_p_and_d": {"r²SCAN": "0.096 0.104 0.006", "LAK": "0.096 0.101 0.006", "HSE06": "0.097 0.106 0.008"}, "isotropic_coupling_MHz": {"r²SCAN": 1851, "LAK": 1857, "HSE06": 1842}, "principal_values_MHz": {"r²SCAN": [1784, 1787, 1982], "LAK": [1786, 1789, 1995], "HSE06": [1773, 1776, 1976]}}, {"nucleus": "⁶⁹Ga of atom 17", "neighbours": "O at 1.86, 1.93, 1.93 and 1.99 Å; nearest metal Ga at 2.90 Å", "from_the_defect_Å": 1.85, "in_the_perfect_film": "O at 1.85, 1.86, 1.93, 1.97 and 2.13 Å; nearest metal Ga at 2.90 Å", "moved_from_there_Å": 0.08, "spin_in_s,_p_and_d": {"r²SCAN": "0.044 0.043 0.012", "LAK": "0.042 0.041 0.011", "HSE06": "0.045 0.045 0.013"}, "isotropic_coupling_MHz": {"r²SCAN": 854, "LAK": 820, "HSE06": 848}, "principal_values_MHz": {"r²SCAN": [821, 823, 918], "LAK": [785, 786, 889], "HSE06": [814, 816, 914]}}, {"nucleus": "¹⁷O of atom 147", "neighbours_(and_how_many_O_each_metal_has)": "Ga at 1.89 Å (4 O), Ga at 1.93 Å (4 O), Ga at 2.00 Å (5 O)", "from_the_defect_Å": 2.53, "in_the_perfect_film": "Ga at 1.86 Å (4 O), Ga at 1.97 Å (5 O), Ga at 1.97 Å (5 O)", "moved_from_there_Å": 0.17, "spin_in_s,_p_and_d": {"r²SCAN": "0.012 0.083 0.000", "LAK": "0.012 0.086 0.000", "HSE06": "0.012 0.078 0.000"}, "isotropic_coupling_MHz": {"r²SCAN": -104, "LAK": -106, "HSE06": -104}, "principal_values_MHz": {"r²SCAN": [-87, -88, -138], "LAK": [-89, -90, -138], "HSE06": [-87, -88, -136]}}, {"nucleus": "¹⁷O of atom 143", "neighbours_(and_how_many_O_each_metal_has)": "Ga at 1.83 Å (4 O), Ga at 1.84 Å (4 O), Ga at 1.89 Å (3 O)", "from_the_defect_Å": 2.89, "in_the_perfect_film": "Ga at 1.84 Å (4 O), Ga at 1.84 Å (4 O), Ga at 1.90 Å (4 O)", "moved_from_there_Å": 0.09, "spin_in_s,_p_and_d": {"r²SCAN": "0.009 0.045 0.000", "LAK": "0.009 0.048 0.000", "HSE06": "0.009 0.042 0.000"}, "isotropic_coupling_MHz": {"r²SCAN": -82, "LAK": -84, "HSE06": -83}, "principal_values_MHz": {"r²SCAN": [-73, -73, -101], "LAK": [-75, -75, -102], "HSE06": [-74, -74, -101]}}, {"nucleus": "⁶⁹Ga of atom 45", "neighbours": "O at 1.82, 1.86, 1.92, 1.99 and 2.21 Å; nearest metal Ga at 3.09 Å", "from_the_defect_Å": 4.5, "in_the_perfect_film": "O at 1.80, 1.84, 1.91 and 1.95 Å; nearest metal Ga at 3.11 Å", "moved_from_there_Å": 0.12, "spin_in_s,_p_and_d": {"r²SCAN": "0.004 0.003 0.001", "LAK": "0.004 0.004 0.001", "HSE06": "0.004 0.003 0.001"}, "isotropic_coupling_MHz": {"r²SCAN": 81.2, "LAK": 78.5, "HSE06": 71.1}, "principal_values_MHz": {"r²SCAN": [78.5, 78.8, 86.2], "LAK": [75.6, 75.8, 84.1], "HSE06": [68.5, 68.8, 76.1]}}, {"nucleus": "⁶⁹Ga of atom 32", "neighbours": "O at 1.82, 1.88, 1.89 and 1.92 Å; nearest metal Ga at 3.15 Å", "from_the_defect_Å": 4.19, "in_the_perfect_film": "O at 1.85, 1.86, 1.89 and 1.92 Å; nearest metal Ga at 3.10 Å", "moved_from_there_Å": 0.12, "spin_in_s,_p_and_d": {"r²SCAN": "0.003 0.003 0.001", "LAK": "0.003 0.003 0.001", "HSE06": "0.003 0.004 0.001"}, "isotropic_coupling_MHz": {"r²SCAN": 67.3, "LAK": 58.4, "HSE06": 60.7}, "principal_values_MHz": {"r²SCAN": [64.2, 64.3, 73.3], "LAK": [55.3, 55.3, 64.7], "HSE06": [57.6, 57.8, 66.6]}}], "ESR_pattern's_standard_deviation_mT": {"whole": {"r²SCAN": 81.7, "LAK": 81.3, "HSE06": 81.3}, "without_the_nucleus_that_adds_most": {"r²SCAN": 34.6, "LAK": 33.2, "HSE06": 34.3}}, "run_times": ["r²SCAN single point with spin, and hyperfine couplings, in VASP (179 atoms): 1,026 s on 16 vCPUs (Intel Xeon).", "LAK single point with spin, and hyperfine couplings, in VASP (179 atoms): 2,697 s on 16 vCPUs (AMD EPYC).", "HSE06 single point with spin, and hyperfine couplings, in VASP (179 atoms): 3,812 s on 32 vCPUs (Intel Xeon)."]}